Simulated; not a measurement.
{"formula": "La8MgAl7O24", "space_group": "Pm-3m", "property": "plasma frequency and Fermi velocity", "method": {"name": "r²SCAN", "program": "The DFT code and BoltzTraP2 26.3.1", "known_error": "In our tests on 28 metals, its plasma frequencies missed the measured ones by 13% in the median and were mostly too high, most of all in the magnets Fe and FeSn, at 1.7 and 2.6 times the measured."}, "notes": ["BoltzTraP2 interpolated the bands from 60 irreducible k-points. The sums over the Fermi surface are at 300 K, without spin–orbit coupling. The plasma frequency is Drude's, unscreened. All electrons are taken to have one mean free path λ, which isn't calculated. Correlations that make electrons heavier are left out."], "caution": "The crystal's structure or ground state is in some doubt; see the notes after the results.", "values": {"plasma_frequency_eV": 1.25, "rms_fermi_velocity_1e5_m_per_s": 1.32, "resistivity_times_mean_free_path_1e-16_ohm_m2": 44.2}, "structure": {"cell": {"a": 7.609}, "sites": [["La", "8g", 0.2488, 0.2488, 0.2488], ["Mg", "1a", 0, 0, 0], ["Al", "1b", 0.5, 0.5, 0.5], ["Al", "3c", 0, 0.5, 0.5], ["Al", "3d", 0.5, 0, 0], ["O", "6e", 0.2606, 0, 0], ["O", "6f", 0.2503, 0.5, 0.5], ["O", "12h", 0.2519, 0.5, 0]], "relaxed_in": "r²SCAN", "starting_structure": "a calculated one from the Materials Project"}, "ground_state": {"method": "r²SCAN", "program": "dft", "energy_above_hull_meV_per_atom": 31, "magnetic_order": "none"}, "notes_on_the_results": {"notes": ["On their own k-mesh, these sums have 0.37 states per eV and atom at the Fermi level.", "The remaining notes are on the crystal's structure and ground state.", "The ground state's Fermi level lies less than 0.1 eV below a gap of about 4.0 eV, with 1 hole between them for every 40 atoms. A functional without exact exchange, or a high symmetry, can spread out a carrier that the real crystal traps."]}, "run_times": {"this_property": ["r²SCAN single point with band energies, 5 runs (40 atoms, 5×5×5 k-mesh): from 12 s (bands at 19 k-points) to 81 s (bands at 320 k-points) on 16 vCPUs (AMD EPYC), summing to 3.4 min.", "BoltzTraP2, band interpolation and Boltzmann transport, 3 runs (40 atoms): from 3 s (16 bands, 19 irreducible k-points) to 4 s (16 bands, 60 irreducible k-points) on 4 vCPUs (AMD EPYC), summing to 11 s.", "Together these used 55 vCPU-minutes."]}}